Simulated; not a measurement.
{"formula": "C26H48Cl2P2Pd", "space_group": "P1", "property": "spin–orbit splittings at the band edges", "method": {"name": "r²SCAN with spin–orbit coupling", "program": "dft", "known_error": "In our tests on 11 semiconductors with no atom heavier than tellurium, r²SCAN's split-off energies were typically 5% under the measured ones (in Carrier and Wei, arXiv:cond-mat/0403409), while its gaps are usually too narrow, and its spin splittings have had only one test against measurement (Sakano et al., arXiv:1205.3005)."}, "notes": ["The bands, and so the gap, were made self-consistent with spin–orbit coupling, with no atom moved.", "Coordinates of k are in the reciprocal axes of the conventional cell.", "The remaining notes are on the crystal's structure and ground state.", "In a crystal of molecules, the gap in r²SCAN+rVV10 was typically 35 to 45% narrower than by G₀W₀ in our tests."], "structure": {"cell": {"a": 7.286, "b": 9.201, "c": 10.705, "alpha": 94.21, "beta": 108.22, "gamma": 100.04}, "sites": [["Pd", "1a", 0.0006, 0.0037, 0.0005], ["C", "1a", 0.0304, 0.3908, 0.2005], ["C", "1a", 0.0462, 0.8363, 0.5873], ["C", "1a", 0.083, 0.2171, 0.6678], ["C", "1a", 0.1205, 0.7067, 0.1691], ["C", "1a", 0.1787, 0.3564, 0.6238], ["C", "1a", 0.201, 0.5003, 0.3034], ["C", "1a", 0.2337, 0.1686, 0.7836], ["C", "1a", 0.2687, 0.4833, 0.7387], ["C", "1a", 0.2847, 0.6273, 0.2397], ["C", "1a", 0.3255, 0.2961, 0.8995], ["C", "1a", 0.3425, 0.9961, 0.3788], ["C", "1a", 0.342, 0.8076, 0.9979], ["C", "1a", 0.3596, 0.9153, 0.8991], ["C", "1a", 0.4103, 0.9865, 0.2569], ["C", "1a", 0.4187, 0.4358, 0.8547], ["C", "1a", 0.4872, 0.1428, 0.2297], ["C", "1a", 0.51, 0.0837, 0.4997], ["C", "1a", 0.5877, 0.2388, 0.4732], ["C", "1a", 0.6539, 0.2292, 0.3517], ["C", "1a", 0.6763, 0.6571, 0.5994], ["C", "1a", 0.7605, 0.6195, 0.4902], ["C", "1a", 0.8386, 0.7399, 0.7256], ["C", "1a", 0.8689, 0.4688, 0.1262], ["C", "1a", 0.8804, 0.7579, 0.4615], ["C", "1a", 0.9509, 0.5977, 0.0631], ["C", "1a", 0.9589, 0.8781, 0.6945], ["P", "1a", 0.1397, 0.9965, 0.8424], ["P", "1a", 0.2175, 0.8746, 0.1091], ["H", "1a", 0.0202, 0.1288, 0.5831], ["H", "1a", 0.0689, 0.3889, 0.5407], ["H", "1a", 0.0586, 0.7502, 0.2413], ["H", "1a", 0.0851, 0.3375, 0.1281], ["H", "1a", 0.1338, 0.9344, 0.5659], ["H", "1a", 0.1461, 0.7606, 0.6228], ["H", "1a", 0.1496, 0.5135, 0.771], ["H", "1a", 0.1504, 0.5473, 0.381], ["H", "1a", 0.2089, 0.3198, 0.9376], ["H", "1a", 0.215, 0.0497, 0.3571], ["H", "1a", 0.2949, 0.3305, 0.5862], ["H", "1a", 0.2508, 0.6992, 0.9471], ["H", "1a", 0.3179, 0.4435, 0.3532], ["H", "1a", 0.2928, 0.8848, 0.4011], ["H", "1a", 0.3542, 0.1408, 0.7512], ["H", "1a", 0.3376, 0.5826, 0.7065], ["H", "1a", 0.3456, 0.5816, 0.1673], ["H", "1a", 0.3648, 0.202, 0.2031], ["H", "1a", 0.3888, 0.8634, 0.8139], ["H", "1a", 0.4068, 0.7051, 0.3145], ["H", "1a", 0.4367, 0.2622, 0.9805], ["H", "1a", 0.4614, 0.09, 0.5864], ["H", "1a", 0.4804, 0.5257, 0.9384], ["H", "1a", 0.4854, 1.0082, 0.9452], ["H", "1a", 0.4696, 0.302, 0.4554], ["H", "1a", 0.4879, 0.7912, 0.0561], ["H", "1a", 0.5332, 0.9276, 0.2767], ["H", "1a", 0.5432, 0.4131, 0.8247], ["H", "1a", 0.5421, 0.135, 0.146], ["H", "1a", 0.5683, 0.7276, 0.5645], ["H", "1a", 0.6312, 0.0235, 0.5247], ["H", "1a", 0.5968, 0.5555, 0.6218], ["H", "1a", 0.7062, 0.3403, 0.3304], ["H", "1a", 0.6422, 0.5634, 0.3999], ["H", "1a", 0.708, 0.2994, 0.5606], ["H", "1a", 0.7785, 0.1725, 0.3709], ["H", "1a", 0.754, 0.3881, 0.0495], ["H", "1a", 0.7747, 0.7729, 0.8005], ["H", "1a", 0.7849, 0.8355, 0.4222], ["H", "1a", 0.8004, 0.5128, 0.1948], ["H", "1a", 0.8352, 0.6564, 0.0148], ["H", "1a", 0.8567, 0.5403, 0.522], ["H", "1a", 0.8561, 0.9514, 0.657], ["H", "1a", 0.9359, 0.6648, 0.7682], ["H", "1a", 0.9414, 0.7286, 0.3843], ["H", "1a", 0.9612, 0.2398, 0.7], ["H", "1a", 0.9698, 0.3002, 0.246], ["H", "1a", 1.0031, 0.5518, 0.9859], ["Cl", "1a", 0.7816, 0.1468, 0.8738], ["Cl", "1a", 0.8432, 0.9744, 0.1646]], "relaxed_in": "r²SCAN+rVV10", "starting_structure": "a measured one from the Crystallography Open Database"}, "values": {"r²SCAN_gap_without_the_coupling_eV": 3.4, "r²SCAN_gap_with_the_coupling_eV": 3.39, "valence_top_at": "near k = (0.46, 0, −0.46)", "conduction_bottom_at": "zone-boundary point k = (0, 0.5, −0.5)", "valence_spin_splitting_meV": 6, "valence_spin_splitting_coefficient_α_eV_Å": 0.07, "conduction_spin_splitting_meV": 0, "conduction_spin_splitting_coefficient_α_eV_Å": "under 0.05"}, "ground_state": {"method": "r²SCAN+rVV10", "program": "dft", "energy_above_hull_meV_per_atom": 45, "magnetic_order": "none"}, "notes_on_the_results": {"notes": ["Without the coupling, neither edge is a threefold level that lies clear of the other bands, so no split-off energy is given.", "Spins at the valence edge: the band's two branches lie 5.5 meV apart. The edge lies 0.039 Å⁻¹ from the zone-boundary point k = (0.5, 0, −0.5), where time reversal makes them meet, and 1.3 meV higher than the band there. Near that point they part by 2αk, with a linear coefficient α of 0.07 eV Å roughly along [3 0 −1] and next to nothing across it. The spins keep mostly to one axis, roughly along [1 1 −3]. Their component along it makes up 97% of their squared length, with each direction of k weighted by its splitting squared. Rashba's pattern makes up 32% of the spins' squared length, with the same weights.", "Spins at the conduction edge: the band's two branches lie within 1 meV of each other. Near the zone-boundary point k = (0, 0.5, −0.5) they have no splitting that is linear in k, or one with a coefficient under 0.05 eV Å. The fit gives about 0.006, which is too small to be resolved here.", "The remaining notes are on the crystal's structure and ground state.", "Its volume ends 5% smaller than in the measured structure from which it began. The calculation leaves out thermal and zero-point expansion."]}, "run_times": {"this_property": ["r²SCAN single point, 2 runs (79 atoms): 15 s (18 k-points) and 34 s (72 k-points) on 16 vCPUs.", "r²SCAN single point with band energies, 2 runs (79 atoms, 18 k-points): 65 s (bands at 76 k-points) and 1.7 min (bands at 95 k-points) on 16 vCPUs (Intel Xeon).", "r²SCAN+SOC single point with band energies (79 atoms, 18 k-points, with a search for the band edges over many further k-points): 2.2 min on 16 vCPUs (AMD EPYC).", "Together these used 92 vCPU-minutes."]}}